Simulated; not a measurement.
{"subject": "Segregation of Cu in place of Al to the Σ11 (113)[1-10] symmetric tilt boundary of Al3Sc (L12)", "series": ["Guests in place of Al at the Σ11 (113)[1-10] symmetric tilt boundary of Al3Sc (L12), in which the guest changes", "Cu in place of Al at the grain boundaries of Al3Sc (L12), in which the boundary changes"], "method": "Plane-wave PAW r²SCAN, at a cutoff of 450 eV, with no spin–orbit coupling, zero-point energy or entropy. The periodic cell has 176 sites and one guest for every 1.11 nm² of the boundary, 10.0 Å from its images. Its size is fixed, and its second boundary, whose atoms are held, is 13.8 Å away. The learned potential PET-MAD proposed forms at the boundary from 55 starts. r²SCAN relaxed 7 of those forms, mostly the likeliest to be lowest. The perfect crystal, in a cell of 108 sites, was searched likewise. Throughout, the perfect crystal included, the guest replaces one Al atom. It may prefer another sort of site, which isn't compared here. A guest beside a vacancy wasn't tried, and a large one may lie lower there. Relaxations ran to 0.015 eV/Å, looser than the program's default, on 4 k-points with a Gaussian smearing of 0.25 eV. Each energy is a single point on 18 k-points, at a smearing of 0.15 eV, with a search for lower electronic states, extrapolated to no smearing. In those the program solves a few k-points and interpolates to the rest, which isn't its default, and the search's trials take a coarser mesh. The other cells' meshes are about as dense. The other methods are such single points on r²SCAN's lowest structures, scaled to their own volume of Al3Sc: PBEsol (360 eV, lengths × 0.9961) and RPBE (360 eV, lengths × 1.0128). Neighbours are an element's atoms up to 1.25 times as far as its nearest. A segregation energy is a form's energy less that of the guest's lowest form in the perfect crystal, so a negative one means that the boundary binds it. Whether the guest would dissolve or precipitate isn't tested.", "known_errors": "In our tests on 6 cases in conducting compounds, twice the area moved the lowest segregation energy by 0.03 eV on average (3% of the mean size, and at most 0.05 eV), and the change in the work of separation by 0.02 eV on average (2% of the mean size, and at most 0.03 eV). Harder searches on other potentials found a form over 0.05 eV lower, in the bulk or at the boundary, in 1 of 20 random cases, and on the faces in 1 of 20. The wider cells were of NiAl, RuAl and TiN, the searches were in those, ZrN and TaN, and neither had a silicide or an antisite.", "lab_check": "Too few measurements could be compared to pass or fail our segregation energies in conducting compounds. Against the only one, a loosely measured free energy in NiAl, r²SCAN bound the guest too strongly, by 438% of the measured size.", "clean_boundary": {"method": "r²SCAN", "crystal": "L12", "sigma": 11, "disorientation_deg": 50.48, "energy_J_m2": 0.538, "excess_volume_A": 0.29, "work_of_separation_J_m2": 2.57, "roomiest_hole_radius_A": 2.23, "roomiest_hole_radius_in_the_bulk_A": 2.04, "repeat_in_coincidence_cells": 1, "found_by": "A search of 1,468 trials on interatomic potentials, ranked by the learned PET-MAD, varied the grains' slide, the boundary's number of atoms and its repeat, at the crystal's composition. r²SCAN relaxed the lowest candidates, and this is the lowest of those that ended soundly, or the simplest that ties with it."}, "in_the_perfect_crystal": [{"form": "in place of Al", "r²SCAN": {"site_without_the_guest": {"neighbours": "4 Sc at a mean 2.89 Å and 8 Al at a mean 2.89 Å", "Voronoi_volume_A3": 17.1}, "guest_to_neighbours_A": {"Al": [2.82, 2.82, 2.82, 2.82, 2.82, 2.82, 2.82, 2.82], "Sc": [2.92, 2.92, 2.92, 2.92]}, "guest_Voronoi_volume_A3": 16.4, "largest_move_of_the_host_A": 0.07, "guest_Bader_charge_e": -0.93}}], "at_the_boundary": [{"form": "in place of Al, 1.4 Å from the plane", "such_places_per_nm2": 7.22, "r²SCAN": {"site_without_the_guest": {"neighbours": "8 Al at a mean 2.86 Å and 3 Sc at a mean 2.94 Å", "Voronoi_volume_A3": 17.7}, "guest_to_neighbours_A": {"Al": [2.61, 2.74, 2.76, 2.77, 2.8, 2.81, 2.82, 2.95], "Sc": [2.9, 2.94, 3.02]}, "guest_Voronoi_volume_A3": 16.6, "largest_move_of_the_host_A": 0.14, "guest_Bader_charge_e": -0.99, "segregation_energy_eV": 0.11}}, {"form": "in place of Al, on the plane (the roomiest site)", "such_places_per_nm2": 1.81, "r²SCAN": {"site_without_the_guest": {"neighbours": "4 Sc at a mean 2.98 Å and 8 Al at a mean 2.94 Å", "Voronoi_volume_A3": 18.5}, "guest_to_neighbours_A": {"Al": [2.7, 2.7, 2.7, 2.7, 2.95, 2.95, 2.95, 2.96], "Sc": [2.91, 2.91, 3.27, 3.27]}, "guest_Voronoi_volume_A3": 17.6, "largest_move_of_the_host_A": 0.07, "guest_Bader_charge_e": -0.97, "segregation_energy_eV": 0.12}}, {"form": "in place of Al, 3.8 Å from the plane", "such_places_per_nm2": 3.61, "r²SCAN": {"site_without_the_guest": {"neighbours": "8 Al at a mean 2.90 Å and 4 Sc at a mean 2.89 Å", "Voronoi_volume_A3": 17.1}, "guest_to_neighbours_A": {"Al": [2.81, 2.81, 2.82, 2.82, 2.83, 2.84, 2.84, 2.84], "Sc": [2.9, 2.91, 2.91, 2.93]}, "guest_Voronoi_volume_A3": 16.4, "largest_move_of_the_host_A": 0.08, "guest_Bader_charge_e": -0.89, "segregation_energy_eV": 0.17}}, {"form": "in place of Al, 2.5 Å from the plane", "such_places_per_nm2": 7.22, "r²SCAN": {"site_without_the_guest": {"neighbours": "4 Sc at a mean 2.90 Å and 8 Al at a mean 2.91 Å", "Voronoi_volume_A3": 17.4}, "guest_to_neighbours_A": {"Al": [2.79, 2.8, 2.8, 2.81, 2.85, 2.86, 2.9, 2.92], "Sc": [2.87, 2.91, 2.94, 2.98]}, "guest_Voronoi_volume_A3": 16.7, "largest_move_of_the_host_A": 0.08, "guest_Bader_charge_e": -0.93, "segregation_energy_eV": 0.2}}, {"form": "in place of Al, 3.9 Å from the plane (the tightest site)", "such_places_per_nm2": 7.22, "r²SCAN": {"site_without_the_guest": {"neighbours": "4 Sc at a mean 2.86 Å and 8 Al at a mean 2.90 Å", "Voronoi_volume_A3": 17.0}, "guest_to_neighbours_A": {"Al": [2.79, 2.8, 2.81, 2.81, 2.83, 2.84, 2.86, 2.91], "Sc": [2.85, 2.9, 2.9, 2.9]}, "guest_Voronoi_volume_A3": 16.4, "largest_move_of_the_host_A": 0.1, "guest_Bader_charge_e": -0.95, "segregation_energy_eV": 0.21}}, {"form": "in place of Al, 2.6 Å from the plane", "such_places_per_nm2": 3.61, "r²SCAN": {"site_without_the_guest": {"neighbours": "8 Al at a mean 2.92 Å and 4 Sc at a mean 2.88 Å", "Voronoi_volume_A3": 17.4}, "guest_to_neighbours_A": {"Al": [2.74, 2.74, 2.82, 2.82, 2.88, 2.88, 3.0, 3.0], "Sc": [2.87, 2.91, 2.91, 2.92]}, "guest_Voronoi_volume_A3": 16.8, "largest_move_of_the_host_A": 0.1, "guest_Bader_charge_e": -0.86, "segregation_energy_eV": 0.3}}], "lowest_form": {"segregation_energy_eV": {"r²SCAN": 0.11, "PBEsol": 0.12, "RPBE": 0.14}, "agreement": "The methods agree on the sign. In r²SCAN, PBEsol and RPBE the guest prefers the bulk. They span 0.03 eV, or 21% of the largest."}, "cohesion": {"method": "The cell is parted at the weakest cut that was found for the clean boundary (others may be as weak) by 13 Å of vacuum, with a dipole correction, and relaxed. The change in the work of separation is the guest's energy on the faces less that in its lowest form at the boundary (Rice and Wang's measure), so a positive one strengthens it and a negative one embrittles it. This is ideal brittle parting, with no plasticity, and it matters only as far as the guest gathers there. r²SCAN relaxed 6 of the potential's forms on the faces.", "lab_check": "Too few measurements could be compared to pass or fail our changes to cohesion in conducting compounds. r²SCAN had the right sign for 0 of 2 guests that mechanical tests find to strengthen NiAl's boundaries, or for 2 of 2 with the guest left where the cut finds it. No other compound was checked.", "with_the_guest_in_its_lowest_form_on_or_just_under_either_face": {"form": "in place of Al, 0.4 Å beneath the outermost plane of a face that ends in Al and Sc, though open to the vacuum", "r²SCAN": {"site_without_the_guest": {"neighbours": "5 Al at a mean 2.82 Å and 2 Sc at a mean 2.86 Å"}, "guest_to_neighbours_A": {"Al": [2.58, 2.63, 2.64, 2.65, 2.93], "Sc": [2.65, 2.76]}, "largest_move_of_the_host_A": 0.18, "guest_Bader_charge_e": -1.06, "change_in_work_function_eV": 0.03, "segregation_energy_eV": 0.09}, "change_in_work_of_separation_eV_per_guest": {"r²SCAN": -0.03, "PBEsol": -0.02, "RPBE": -0.08}, "at_this_coverage": {"r²SCAN": {"J_m2": 0.0, "percent_of_the_clean_work": -0.2}}, "agreement": "In RPBE it lowers the work of separation of the boundary. In r²SCAN and PBEsol the value is within 0.05 eV of zero. They span 0.06 eV, or 75% of the largest."}, "with_the_guest_left_where_that_cut_finds_it": "the same form"}, "structure": {"about": "The lowest form at the boundary, relaxed in r²SCAN, in Å, from the guest outwards. The boundary is normal to z.", "cell": [[11.559, 0.0, 0.0], [-2.89, 9.584, 0.0], [0.0, 0.0, 27.679]], "atoms": "Cu 0.00 0.00 0.00; Al -0.01 0.07 2.61; Al -0.01 -2.50 -1.12; Al 1.41 -0.41 -2.34; Al -1.40 2.11 -1.11; Al 1.40 -2.02 1.35; Al -2.81 0.06 0.05; Al 2.82 0.07 0.05; Sc -1.46 -0.42 -2.47; Sc 1.46 2.24 -1.23; Al 0.03 2.62 1.35; Sc -1.47 -2.23 1.41; Al 2.87 0.06 2.74; Al -2.92 0.05 2.74; Al -2.88 -2.55 -1.16; Al 2.90 -2.56 -1.16; Al 0.00 1.76 -3.67; Al 2.85 2.65 1.38; Al -2.94 2.65 1.39; Al -0.02 -2.55 3.92; Al -1.46 2.16 3.92; Sc 1.42 2.22 3.99; Sc 1.44 -3.02 -3.64; Al -1.44 -3.03 -3.65; Al -4.33 -0.41 -2.40; Al 0.00 -0.86 -4.90; Al -1.43 -4.77 0.00; Sc 4.33 -0.41 -2.43; Sc 1.45 -4.76 -0.08; Al 4.33 2.17 -1.16; Al -2.88 1.76 -3.67; Al 2.89 1.76 -3.67; Sc -4.32 2.22 -1.22; Al -4.35 -2.07 1.39; Al 0.00 4.37 -2.46; Sc 4.31 -2.19 1.39; Al 1.42 -0.41 5.17; Sc -1.46 -0.41 5.21; Al 2.88 -2.56 3.93; Al -2.90 -2.56 3.94; Al -1.47 -4.78 2.78; Sc 1.42 -4.76 2.85; Al 2.88 -0.86 -4.90; Al -2.90 -0.86 -4.92; Al -5.78 0.06 0.04; Al -2.89 4.37 -2.45; Al 2.89 4.38 -2.46; Al 4.32 2.16 3.94; Sc -4.35 2.22 4.01; Al -5.79 0.06 2.74; Al 5.77 -2.55 -1.16; Sc -4.33 -3.02 -3.64; Al 4.33 -3.03 -3.66; Sc -4.32 -4.76 -0.08; Al 1.44 1.32 -6.13; Sc -1.45 1.33 -6.14; Al 4.34 -4.77 0.00; Sc 1.44 3.94 -4.91; Al -1.45 3.95 -4.92; Al -5.75 2.65 1.39; Al -0.02 1.75 6.45; Al -4.35 -0.42 5.20; Sc 4.32 -0.42 5.22; Al -0.02 4.37 5.23; Al 4.30 -4.78 2.76; Al 0.00 -3.46 -6.14; Al -5.78 1.76 -3.67; Sc 1.43 -3.03 6.42; Al -1.46 -3.03 6.43; Al 2.87 1.75 6.45; Al -2.90 1.75 6.45; Al 2.87 4.37 5.24; Al -2.91 4.37 5.24; Al 5.75 -2.56 3.94; Al 2.88 -3.46 -6.14; Al -2.89 -3.46 -6.14; Sc 4.33 1.33 -6.13; Al -4.34 1.32 -6.13; Al 5.78 -0.86 -4.91; Sc -4.33 3.94 -4.91; Al -1.45 -1.29 -7.39; Al -5.77 4.37 -2.46; Sc 1.44 -1.29 -7.40; Al 4.33 3.94 -4.92; Al -0.01 -0.86 7.69; Al 0.00 3.50 -7.38; Al 2.87 -0.86 7.69; Al -2.90 -0.86 7.69; Al 4.32 -3.03 6.43; Sc -4.35 -3.03 6.43; Al -0.01 0.89 -8.59; Al 2.88 3.50 -7.38; Al 4.33 -1.29 -7.39; Al -2.90 3.50 -7.38; Sc -4.34 -1.30 -7.40; Sc 1.43 3.94 7.69; Al -1.46 3.94 7.70; Al -5.80 1.76 6.46; Al -5.80 4.37 5.24; Sc 7.20 -4.77 2.86; Al 2.89 0.89 -8.59; Al -2.89 0.89 -8.59; Al 5.78 -3.46 -6.14; Al 1.43 1.32 8.91; Sc -1.46 1.32 8.92; Sc -1.45 -3.91 -8.61; Al -0.01 -3.46 8.92; Al 1.44 -3.91 -8.63; Al 5.77 -0.86 7.69; Al 4.32 3.94 7.70; Sc -4.35 3.93 7.69; Al 2.87 -3.46 8.92; Sc 4.32 1.32 8.92; Al -2.90 -3.46 8.92; Al -4.35 1.32 8.91; Al -5.78 3.50 -7.37; Al -0.01 -1.77 -9.89; Al -1.46 -1.29 10.18; Sc 1.43 -1.30 10.18; Sc -1.45 3.04 -9.83; Al -5.79 0.89 -8.59; Sc 4.33 -3.91 -8.61; Al -4.34 -3.91 -8.64; Al 2.89 -1.77 -9.89; Al -2.89 -1.77 -9.89; Al 1.44 3.09 -9.89; Al -0.01 3.50 10.16; Sc 1.44 0.44 -10.98; Al 2.87 3.50 10.16; Al 4.32 -1.29 10.18; Al -2.90 3.50 10.16; Sc -4.35 -1.30 10.19; Sc 4.33 3.04 -9.83; Al -1.45 0.45 -11.06; Al 5.77 -3.46 8.92; Al -4.34 3.09 -9.89; Al -0.01 0.89 11.38; Al 5.77 -1.77 -9.89; Al 2.88 0.89 11.38; Al -2.90 0.89 11.38; Sc -4.34 0.44 -10.98; Al 4.33 0.45 -11.06; Al 0.00 -4.38 -11.09; Sc -1.46 -3.91 11.39; Al 1.43 -3.91 11.42; Al -5.79 3.50 10.16; Al 2.87 -4.38 -11.09; Al -2.91 -4.38 -11.09; Sc -1.45 -2.12 -12.45; Al -0.04 2.61 -12.45; Al 1.44 -2.25 -12.45; Al -5.79 0.89 11.38; Al -0.02 -1.77 12.67; Sc 4.32 -3.91 11.39; Al -4.35 -3.91 11.42; Al -2.87 2.61 -12.45; Al 2.91 2.61 -12.45; Sc -1.45 3.04 12.61; Al 2.89 -1.77 12.67; Al -2.89 -1.77 12.67; Al 1.43 3.09 12.67; Al 5.78 -4.38 -11.09; Sc 4.33 -2.12 -12.45; Al -4.34 -2.25 -12.45; Sc 4.32 3.04 12.61; Al -4.34 3.09 12.67; Sc 1.44 0.44 13.76; Al -1.45 0.45 -13.83; Al -5.82 2.61 -12.45; Al 5.76 -1.77 12.68; Sc -4.34 0.44 13.76; Al 0.00 -4.38 -13.80; Al 4.33 0.45 -13.83; Al 2.87 -4.38 -13.80; Al -2.91 -4.38 -13.80; Al 5.78 -4.38 -13.80"}, "run_times": ["relaxations with the learned potential PET-MAD, which propose the guest's sites, 3 runs (108 to 176 atoms): 85 to 290 s each on 16 vCPUs (AMD EPYC, Intel Xeon).", "r²SCAN relaxation, 19 runs (108 to 176 atoms): 72 to 1,475 s each on 8 vCPUs (AMD EPYC, Intel Xeon).", "r²SCAN single point, with a search for lower electronic states, in the DFT code, 2 runs (108 atoms): 221 to 352 s each on 8 vCPUs (AMD EPYC).", "PBEsol stresses of the perfect crystal, for its lattice, in the DFT code (4 atoms): 5 s on 16 vCPUs (AMD EPYC).", "PBEsol single point, with a search for lower electronic states, in the DFT code, 2 runs (108 atoms): 75 to 89 s each on 8 vCPUs (AMD EPYC).", "RPBE stresses of the perfect crystal, for its lattice, in the DFT code (4 atoms): 5 s on 16 vCPUs (AMD EPYC).", "RPBE single point, with a search for lower electronic states, in the DFT code, 2 runs (108 atoms): 71 to 100 s each on 8 vCPUs (AMD EPYC).", "r²SCAN single point, with a search for lower electronic states, in the DFT code, 7 runs (176 atoms): 1,241 to 6,437 s each on 16 vCPUs (AMD EPYC, Intel Xeon).", "PBEsol single point, with a search for lower electronic states, in the DFT code, 3 runs (176 atoms): 25 to 41 s each on one H100.", "PBEsol single point, with a search for lower electronic states, in the DFT code (176 atoms): 708 s on 16 vCPUs (Intel Xeon).", "RPBE single point, with a search for lower electronic states, in the DFT code, 3 runs (176 atoms): 23 to 30 s each on one H100.", "RPBE single point, with a search for lower electronic states, in the DFT code (176 atoms): 517 s on 16 vCPUs (Intel Xeon).", "r²SCAN single point, with a search for lower electronic states, in the DFT code, in which at least one calculation stopped for want of memory: 125 s on 16 vCPUs (AMD EPYC).", "r²SCAN single point, with a search for lower electronic states, in the DFT code, 3 runs (176 atoms): 58 to 70 s each on one H100."]}